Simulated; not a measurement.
{"formula": "ScRh2Sn", "space_group": "I4/mmm", "property": "Bader charges", "method": {"name": "r²SCAN, with Bader's analysis of the density", "program": "our DFT code", "known_error": "In our tests on over 100 crystals, our DFT code's and VASP's mean charges of an element differed by 0.01 e in the median, and by about 0.3 e at most, in perchlorates, where our DFT code's match a calculation with all the electrons."}, "notes": ["A Bader charge is not an oxidation state: in a salt it's usually smaller, and in an alloy it also counts how the atoms share the space.", "Our own script averages the atoms' charges, and gives any maximum of the density on a bond between two like atoms of a non-metal or metalloid to those atoms.", "Electrons between the atoms, as in an electride, count as an atom's unless the density has a maximum there.", "The values leave out spin–orbit coupling."], "structure": {"cell": {"a": 4.338, "c": 6.962}, "sites": [["Sc", "2a", 0, 0, 0], ["Rh", "4d", 0, 0.5, 0.25], ["Sn", "2b", 0, 0, 0.5]], "relaxed_in": "r²SCAN", "starting_structure": "a calculated one from the Open Quantum Materials Database"}, "values": {"mean_charges_e": {"Sc": 1.58, "Rh": -0.98, "Sn": 0.37}, "mean_basin_volumes_Å3": {"Sc": 9.8, "Rh": 19.2, "Sn": 17.2}}, "ground_state": {"method": "r²SCAN", "program": "our DFT code", "energy_above_hull_meV_per_atom": 0, "magnetic_order": "none"}, "run_times": {"this_property": ["Our DFT code, r²SCAN single point with Bader charges (4 atoms, 15×15×15 k-mesh): 18 s on 4 vCPUs (AMD EPYC)."]}}